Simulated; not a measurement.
{"formula": "Sr2Pd6ZnSi", "space_group": "C2/m", "property": "plasma frequency and Fermi velocity", "method": {"name": "r²SCAN", "program": "The DFT code and BoltzTraP2 26.3.1", "known_error": "In our tests on 28 metals, its plasma frequencies missed the measured ones by 13% in the median and were mostly too high, most of all in the magnets Fe and FeSn, at 1.7 and 2.6 times the measured."}, "notes": ["BoltzTraP2 interpolated the bands from 2114 irreducible k-points. The sums over the Fermi surface are at 300 K, without spin–orbit coupling. The plasma frequency is Drude's, unscreened. All electrons are taken to have one mean free path λ, which isn't calculated. Correlations that make electrons heavier are left out."], "values": {"plasma_frequency_eV": 3.42, "rms_fermi_velocity_1e5_m_per_s": 5.25, "resistivity_times_mean_free_path_1e-16_ohm_m2": 23.2, "lowest_plasma_frequency_eV": 2.89, "highest_plasma_frequency_eV": 3.91, "resistivity_times_mean_free_path_along_best_axis_1e-16_ohm_m2": 18.2, "resistivity_times_mean_free_path_along_worst_axis_1e-16_ohm_m2": 31.0}, "structure": {"cell": {"a": 11.672, "b": 5.651, "c": 7.993, "beta": 129.72}, "sites": [["Sr", "4i", 0.2632, 0, 0.8036], ["Pd", "4i", 0.2508, 0, 0.382], ["Pd", "8j", 0.013, 0.2437, 0.2809], ["Zn", "2a", 0, 0, 0], ["Si", "2d", 0, 0.5, 0.5]], "relaxed_in": "r²SCAN", "starting_structure": "a calculated one from the Alexandria database"}, "ground_state": {"method": "r²SCAN", "program": "dft", "energy_above_hull_meV_per_atom": 95, "magnetic_order": "none"}, "notes_on_the_results": {"notes": ["The plasma frequency is 3.91 eV at 11° from c, 3.38 along b and 2.89 at 11° from the normal to the bc plane, with a root mean square of 3.42. On their own k-mesh, these sums have 0.33 states per eV and atom at the Fermi level.", "The resistivity times λ is 18.2 × 10⁻¹⁶ Ω m² at 11° from c, 23.6 along b and 31.0 at 11° from the normal to the bc plane, with a harmonic mean of 23.2."]}, "run_times": {"this_property": ["r²SCAN single point with band energies, 8 runs (10 atoms, 245 k-points): from 8 s (bands at 114 k-points) to 64 s (bands at 1,057 k-points) on 16 vCPUs, summing to 3.6 min.", "BoltzTraP2, band interpolation and Boltzmann transport, 4 runs (10 atoms, 4 bands): from 4 s (114 irreducible k-points) to 23 s (2,114 irreducible k-points) on 4 vCPUs (AMD EPYC), summing to 37 s.", "Together these used 60 vCPU-minutes."]}}